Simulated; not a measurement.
{"formula": "Ag2Te4O11", "space_group": "P-1", "property": "Seebeck coefficient against doping and temperature", "of": {"carriers": "holes"}, "method": {"name": "Boltzmann equation at a constant relaxation time, on r²SCAN's bands with spin–orbit coupling", "program": "The DFT code and BoltzTraP2 26.3.1", "known_error": "In our only tests with gaps over 1 eV in r²SCAN, on three oxides and TiCoSb, whose gaps reach 2.2 eV, it fell short of all 14 measured coefficients, typically by a third. Our checks add no k-points between the lines that a note describes, so a value can occasionally be off by several times what they show, above all where many bands cross near an edge, as in a supercell."}, "notes": ["Each mass is that of one parabolic band with as many holes and the same conductivity or Seebeck coefficient.", "The values without an axis are for grains of all orientations side by side. In so low a symmetry the axes are the conductivity's principal ones, which are found anew at each doping and temperature.", "While one sign of carrier conducts, the coefficient depends on how the relaxation time changes with energy, and not on its length. The second set of values has scattering in proportion to the density of states, which in doped crystals missed measurements by more, nearly always falling short, and sometimes had the wrong sign.", "Doping only moves the Fermi level in the static crystal's bands, which is crude at 10²¹ per cm³. Phonon drag and polarons are left out, and whether the crystal can be so doped or so heated isn't calculated.", "The remaining notes are on the crystal's structure and ground state.", "r²SCAN puts Cu's and Ag's filled d levels too high, so such a compound's gap is typically 0.8 to 1.5 eV too narrow, and can close."], "caution": "Some of these results are doubtful; see the notes after them.", "structure": {"cell": {"a": 7.303, "b": 7.401, "c": 9.671, "alpha": 95.39, "beta": 93.33, "gamma": 119.51}, "sites": [["Ag", "2i", 0.0106, 0.3239, 0.1489], ["Ag", "2i", 0.2302, 0.2207, 0.4883], ["Te", "2i", -0.0041, 0.181, 0.8285], ["Te", "2i", 0.2247, 0.7145, 0.4985], ["Te", "2i", 0.4862, 0.6876, 0.8102], ["Te", "2i", 0.4892, 0.1921, 0.8135], ["O", "2i", 0.0592, 0.8013, 0.3625], ["O", "2i", 0.079, 0.4402, 0.3991], ["O", "2i", 0.2048, 0.1067, 0.7412], ["O", "2i", 0.2151, 0.5031, 0.8612], ["O", "2i", 0.2324, 0.1339, 0.235], ["O", "2i", 0.2297, 0.7325, 0.123], ["O", "2i", 0.3866, 0.8908, 0.7995], ["O", "2i", 0.3923, 0.1825, 0.9971], ["O", "2i", 0.3938, 0.5932, 0.6152], ["O", "2i", 0.4109, 0.5079, 0.1687], ["O", "2i", 0.4656, 0.8118, 0.3811]], "relaxed_in": "r²SCAN", "starting_structure": "a calculated one from the Materials Project"}, "values": {"net_doping_per_cm3": [1e+18, 1e+19, 1e+20, 1e+21], "seebeck_coefficient_microvolt_per_K": {"300 K": [745, 546, 347, 142], "600 K": [782, 583, 384, 183], "900 K": [810, 614, 415, 216]}, "seebeck_coefficient_with_scattering_by_density_of_states_microvolt_per_K": {"300 K": [753, 554, 356, 155], "600 K": [783, 584, 385, 182], "900 K": [790, 608, 410, 208]}, "seebeck_coefficient_by_axis_microvolt_per_K": {"best conducting": {"300 K": [759, 560, 361, 152], "600 K": [776, 578, 378, 173], "900 K": [796, 599, 400, 198]}, "second": {"300 K": [727, 529, 330, 128], "600 K": [790, 592, 394, 198], "900 K": [827, 630, 432, 235]}, "third": {"300 K": [720, 522, 323, 121], "600 K": [790, 591, 393, 200], "900 K": [836, 641, 443, 248]}}, "conductivity_over_relaxation_time_1e18_per_ohm_m_s": {"300 K": [0.0023, 0.023, 0.23, 2.0], "600 K": [0.0015, 0.015, 0.15, 1.3], "900 K": [0.0011, 0.011, 0.11, 0.98]}, "conductivity_over_relaxation_time_by_axis_1e18_per_ohm_m_s": {"best conducting": {"300 K": [0.0041, 0.041, 0.41, 3.9], "600 K": [0.0028, 0.028, 0.27, 2.5], "900 K": [0.0019, 0.019, 0.19, 1.7]}, "second": {"300 K": [0.0017, 0.017, 0.16, 1.3], "600 K": [0.001, 0.01, 0.1, 0.93], "900 K": [0.0008, 0.008, 0.08, 0.74]}, "third": {"300 K": [0.0012, 0.012, 0.11, 0.89], "600 K": [0.0007, 0.0069, 0.069, 0.61], "900 K": [0.00054, 0.0054, 0.054, 0.51]}}, "undoped_seebeck_coefficient_microvolt_per_K": {"900 K": -928}, "undoped_seebeck_coefficient_with_scattering_by_density_of_states_microvolt_per_K": {"900 K": -1004}, "undoped_seebeck_coefficient_by_axis_microvolt_per_K": {"best conducting": {"900 K": -934}, "second": {"900 K": -984}, "third": {"900 K": -812}}, "undoped_conductivity_over_relaxation_time_1e18_per_ohm_m_s": {"900 K": 0.00012}, "undoped_conductivity_over_relaxation_time_by_axis_1e18_per_ohm_m_s": {"best conducting": {"900 K": 0.00021}, "second": {"900 K": 0.0001}, "third": {"900 K": 5.9e-05}}, "undoped_carriers_of_each_sign_per_cm3": {"900 K": 8500000000000000.0}, "fermi_level_below_the_valence_band_top_eV": {"300 K": [-0.18, -0.12, -0.06, 0.01], "600 K": [-0.4, -0.28, -0.16, -0.03], "900 K": [-0.63, -0.46, -0.28, -0.09]}, "conductivity_mass_in_electron_masses": {"300 K": [12, 12, 12, 14], "600 K": [19, 19, 19, 21], "900 K": [26, 26, 26, 29]}, "seebeck_mass_in_electron_masses": {"300 K": [7.0, 7.0, 6.9, 5.7], "600 K": [4.7, 4.7, 4.6, 4.1], "900 K": [3.9, 3.9, 3.9, 3.7]}, "highest_power_factor_over_relaxation_time_1e10_W_per_m_K2_s": {"300 K": 4.6, "600 K": 4.5, "900 K": 4.6}, "doping_at_that_power_factor_per_cm3": {"300 K": 6e+20, "600 K": 9e+20, "900 K": 1e+21}, "seebeck_coefficient_at_that_power_factor_microvolt_per_K": {"300 K": 195, "600 K": 196, "900 K": 216}, "gap_of_these_bands_eV": 1.82}, "ground_state": {"method": "r²SCAN", "program": "dft", "energy_above_hull_meV_per_atom": 0, "magnetic_order": "none"}, "notes_on_the_results": {"notes": ["The holes are so heavy that they may hop rather than move in bands, which the calculation assumes.", "The bands have a gap of 1.82 eV, against a gap of 1.86 eV without spin–orbit coupling.", "Within 0.3 eV of their top, the valence bands have maxima at the zone-boundary point k = (0, 0.5, −0.5) (one valley), at the zone-boundary point k = (0.5, 0, −0.5) (one valley, 0.09 eV lower), at a point near k = (0.33, 0.25, −0.29) (2 valleys, 0.10 eV lower), at the zone-boundary point k = (0, 0.5, −0.5) (one valley, 0.18 eV lower) and further off at other points. Here k is in the reciprocal axes of the conventional cell. Valleys with a barrier of under 15 meV between them count as one. Where two bands cross, the interpolation can make the crossing look like a valley.", "The sums count the calculated bands' states within 1.2 eV of the band edges, with BoltzTraP2's limit on the Fermi function's argument (fd._FD_XMAX) set to 60. For the second set, our script finds the mean squared velocity at each energy in bins of 0.005 meV, on up to eight randomly shifted k-meshes.", "BoltzTraP2 interpolated the bands from 466 k-points that symmetry leaves distinct, and misses further points near the edges by about 2 meV. The crystal's lattice planes lie up to 9.6 Å apart, so each k-point near a band edge was put on a line of 16 across the zone, at right angles to those planes. As a check, the sums were repeated with lines of half as many, and with a Fourier series that is smoother from one line to the next, each time with other random shifts. That changes the given tables of Seebeck coefficients and conductivities by 3% or less, with a coefficient's size taken as at least 86 μV/K and at most 500.", "At 900 K and light doping, the undoped crystal's own electrons and holes shrink the second set's values. Those values then hang on the gap.", "The undoped values hang on the gap, and the coefficient above all on the assumption that electrons and holes have the same relaxation time. At 900 K they hold only for a perfect crystal, since a real one's defects can outnumber so few carriers. At 300 and 600 K so few carriers cross the gap that they aren't given.", "The highest power factor is sought among the dopings of 10¹⁷ to 10²¹ per cm³ that give the coefficient the carriers' own sign, and leave the Fermi level within 0.5 eV of the gap. At 900 K it is still rising at one of those limits."]}, "run_times": {"this_property": ["r²SCAN+SOC single point with band energies, 3 runs (34 atoms, 24 k-points): from 2.1 min (bands at 69 k-points) to 3.0 min (bands at 51 k-points) on 16 vCPUs (Intel Xeon), summing to 7.7 min.", "r²SCAN+SOC single point with band energies, 3 runs (34 atoms, 24 k-points): from 2.6 min (bands at 107 k-points) to 9.2 min (bands at 106 k-points) on 16 vCPUs (Intel Xeon), summing to 16 min.", "BoltzTraP2, band interpolation and Boltzmann transport, 3 runs (34 atoms, 23 bands): from 10 s (234 irreducible k-points) to 21 s (466 irreducible k-points) on 4 vCPUs (AMD EPYC), summing to 45 s.", "BoltzTraP2, band interpolation and search for valleys (34 atoms, 23 bands, 152 irreducible k-points): 3 s on 4 vCPUs (AMD EPYC).", "Together these used 6.4 vCPU-hours."]}}